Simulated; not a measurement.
{"formula": "YTi2Si2", "space_group": "I4/mmm", "property": "magnetic ground state among collinear orders", "method": {"name": "r²SCAN", "program": "dft", "known_error": "On metals with no moment on V to Ni or in an f shell in our tests, it told rightly whether a magnet has a net moment or is an antiferromagnet in 4 of 7, gave moments to 7 of 18 that have no magnetic order, and made weak magnets' moments several times too large. Its competing phases and elements may have used any of our builds. Put on one zero, their energies agreed within 0.13 meV per atom in nine of ten, but about one magnetic run in fifty ended in another state."}, "notes": ["The moments are spins alone, and a site's is that within a sphere whose radius is about 0.4 of its atom's shortest bond.", "r²SCAN can give a metal moments that are too large, or that the real one lacks, and can choose the wrong order."], "caution": "Some of these results are doubtful; see the notes after them.", "structure": {"cell": {"a": 4.017, "c": 11.485}, "sites": [["Y", "2a", 0, 0, 0], ["Ti", "4d", 0, 0.5, 0.25], ["Si", "4e", 0, 0, 0.3958]], "relaxed_in": "r²SCAN", "starting_structure": "a calculated one from the Open Quantum Materials Database"}, "values": {"magnetic_order": "antiferromagnetic", "kind_of_order_is_decided_in_this_method": true, "net_moment_μB_per_formula_unit": 0.0, "site_moments_μB": {"Ti": [0.7, -0.7], "Si": [0.04, -0.04, 0.0]}, "list_of_orders": [{"order": "the ground state's order (spins opposed in 1/4 of the Ti–Ti pairs at 2.84 Å and all at 5.76 Å)", "energy_meV_per_magnetic_atom": -3.3}, {"order": "spins opposed in none of the Ti–Ti pairs at 2.84 Å and all at 5.76 Å", "energy_meV_per_magnetic_atom": -2.6}, {"order": "parallel spins", "energy_meV_per_magnetic_atom": 0}, {"order": "spins opposed in none of the Ti–Ti pairs at 2.84 Å and half at 5.76 Å", "energy_meV_per_magnetic_atom": 2.8}]}, "ground_state": {"method": "r²SCAN", "program": "dft", "energy_above_hull_meV_per_atom": 52}, "notes_on_the_results": {"notes": ["By their coarse meshes of k-points, the list's energies can be several meV off.", "Spins are opposed in 1/4 of the Ti–Ti pairs at 2.84 Å and in half at 4.02 Å.", "This is the lowest state found from 12 collinear starts. The list's distances and energies, per Ti, are from rougher runs with fewer k-points, on the structure relaxed from parallel spins. With the two compared states relaxed and with the full k-points, this state lies 7.4 meV per Ti below parallel spins. The list leaves out further states, from +6.9 up.", "In its magnetic order, a distortion strains the crystal by up to 0.3% and shifts atoms by up to 0.02 Å, which is averaged out in the structure that is given."]}}